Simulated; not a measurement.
{"conductor": "NbAs (TaAs type)", "space_group": "I4_1md (109)", "shape": "a free-standing (001) film whose faces are the two unlike sides of one cut, with the upper ending in Nb", "atoms_in_the_bare_cut's_repeat": "Nb4As4", "cover_on_the_upper_face": "Cl", "nominal_thickness_nm_at_r²SCAN's_lattice": 1.18, "series": ["The (001) films of NbAs (TaAs type) whose faces are the two unlike sides of one cut, with the upper ending in Nb, with Cl on the upper face", "Covers on the 1.18 nm (001) film of NbAs (TaAs type) whose faces are the two unlike sides of one cut, with the upper ending in Nb"], "about": "The ballistic conductance counts the channels that are open along the current, with the atoms at rest. It's the most that this perfect periodic structure could pass, with ideal contacts, and isn't a resistivity: a real line conducts far less once it's longer than a mean free path, and roughness can scatter its surface's states most.", "method": "Plane-wave PAW DFT in VASP, in r²SCAN, PBEsol, RPBE and PBEsol+SOC, at 450 eV, with the datasets Cl, As and Nb_pv, about 13 Å of vacuum and no dipole correction. The structure is r²SCAN's, and in PBEsol and RPBE it's scaled evenly to that method's own bulk volume, without being relaxed again. PBEsol+SOC adds spin–orbit coupling to PBEsol's converged potential, without further self-consistency. The self-consistent run, which gives the work function, has a Gaussian smearing of 0.06 eV, and k-points that span 60 Å or more. In its fixed potential we took the bands and their slopes at 838 k-points in r²SCAN, on a mesh that is 2 times as fine near the Fermi level. Our own script then continued each level linearly across its cell of that mesh, found the chemical potential at 300 K, and averaged the number of open channels over the electrons' energies. The bulk's values are calculated likewise, along the same direction, with our tests' finer mesh and shorter step, which may still leave them a few per cent too high. The nominal thickness is that of a layer that holds the conductor's atoms at the bulk's mean volume for an atom. The adsorption energy is over the bare film and half of a molecule of Cl2, at 0 K and with no zero-point energy, so a negative one binds. 1 fΩ m² is 10⁻¹⁵ Ω m², and one quantum is 77.5 µS.", "structure_found_by": "It's a flat cut through the crystal. It keeps r²SCAN's bulk lattice along its plane, in the shortest repeat. PBEsol relaxed all its atoms, both as cut and from a shaken start with no symmetry. The shaken one ended no lower, to within 5 meV, so r²SCAN then relaxed the other. Longer repeats and other packings weren't searched, so it needn't be the lowest form, and a real film might reconstruct or break up. One Cl atom in each repeat was then set on the upper face at 6 places in turn, and the whole film was shaken and relaxed in PBEsol. Those ended up to 0.57 eV apart, and r²SCAN relaxed the lowest, in any symmetry that it nearly had and that cost it no energy. It did the same for the next that was over 0.02 eV higher, and this is the lower of the two. Other coverages, other orders and starts beneath the face weren't tried. The cover has one atom in each repeat of the bare film, or 8.3 per nm². It's perfectly ordered, so it changes the bands but scatters nothing. Its atoms lie 3.5 Å apart, in rows that are 3.5 Å apart and run at 0° to [010] and 90° to [100]. r²SCAN's relaxation has 0.1 eV of smearing, and k-points that span 40 Å or more. With those it also tried a start with parallel moments and one with mixed signs. No moment of 0.1 μB stayed that lowers the cell by 3 meV, so the final runs start with no spin. The bare film, with which it's compared, is magnetic.", "tests": "Our sums gave free electrons' exact conductance within 1% in one, two and three dimensions, but they can miscount at a node or a small gap, usually upwards, unless the mesh there is very fine. Several metals' bulk conductances are within about 1% of those that a second code, our DFT code, gave by another method, and CoSi's and CuAl2's within 3%. A finer mesh moved most tested bulks' by at most about 1%. In seven films, of Cu, Ru, Mo, NiAl, MoP, CoSi and NbAs, a cutoff of 600 eV, 5 Å more vacuum, denser k-points or a finer mesh for the bands moved r²SCAN's conductance by at most 1.1%, its excess energy by 0.4% and its work function by 0.03 eV (0.7%). ", "lab_check": "The conductance hasn't been checked against measurements. The work functions missed our check, on 24 clean faces of ten elements, in films of 1.5 nm or more, against Derry, Kern and Worth's recommended values (as arXiv:1902.07811 quotes them). On average r²SCAN's were 0.28 eV (5.9%) off, PBEsol's 0.20 eV (4.2%) and RPBE's 0.41 eV (8.7%), mostly too low, where our mark was 5%. Their changes between faces were 38 to 43% off, against a mark of 35%, though about 89% had the right sign.", "doubts": ["Some of these results are doubtful; see the notes after them."], "results": {"r²SCAN": {"ballistic_conductance_along": {"[010]": {"in_quanta_of_2e2_over_h_per_nm_of_width": 3.35, "per_area_of_the_cross_section_per_fOhm_m2": 0.22, "the_bulk's_per_fOhm_m2": 0.0468, "over_the_bulk's": 4.71, "over_the_bare_film's": 0.88, "quanta_with_the_chemical_potential_shifted_by_eV": {"-0.2": 4.48, "-0.1": 3.85, "+0.1": 2.8, "+0.2": 1.45}, "conductivity_over_the_bulk's_if_all_states_had_one_lifetime": 3.13}, "[100]": {"in_quanta_of_2e2_over_h_per_nm_of_width": 7.11, "per_area_of_the_cross_section_per_fOhm_m2": 0.468, "the_bulk's_per_fOhm_m2": 0.0468, "over_the_bulk's": 9.99, "over_the_bare_film's": 1.63, "quanta_with_the_chemical_potential_shifted_by_eV": {"-0.2": 8.68, "-0.1": 8.31, "+0.1": 5.99, "+0.2": 3.74}, "conductivity_over_the_bulk's_if_all_states_had_one_lifetime": 8.73}}, "density_of_states_at_the_chemical_potential_per_eV_and_atom_of_the_conductor": 0.42, "the_bulk's_density_of_states": 0.0445, "mean_of_the_two_faces'_work_functions_eV": 5.34, "adsorption_energy_eV_per_atom": -3.32}, "PBEsol": {"lengths_scaled_by": 0.9915, "ballistic_conductance_along": {"[010]": {"in_quanta_of_2e2_over_h_per_nm_of_width": 3.94, "per_area_of_the_cross_section_per_fOhm_m2": 0.261, "the_bulk's_per_fOhm_m2": 0.0501, "over_the_bulk's": 5.21, "over_the_bare_film's": 0.714, "quanta_with_the_chemical_potential_shifted_by_eV": {"-0.2": 5.07, "-0.1": 4.42, "+0.1": 3.26, "+0.2": 2.03}, "conductivity_over_the_bulk's_if_all_states_had_one_lifetime": 3.28}, "[100]": {"in_quanta_of_2e2_over_h_per_nm_of_width": 7.89, "per_area_of_the_cross_section_per_fOhm_m2": 0.523, "the_bulk's_per_fOhm_m2": 0.0501, "over_the_bulk's": 10.4, "over_the_bare_film's": 1.28, "quanta_with_the_chemical_potential_shifted_by_eV": {"-0.2": 8.55, "-0.1": 8.54, "+0.1": 5.86, "+0.2": 3.68}, "conductivity_over_the_bulk's_if_all_states_had_one_lifetime": 8.39}}, "density_of_states_at_the_chemical_potential_per_eV_and_atom_of_the_conductor": 0.503, "the_bulk's_density_of_states": 0.0483, "mean_of_the_two_faces'_work_functions_eV": 5.19, "adsorption_energy_eV_per_atom": -3.32}, "RPBE": {"lengths_scaled_by": 1.0074, "ballistic_conductance_along": {"[010]": {"in_quanta_of_2e2_over_h_per_nm_of_width": 3.54, "per_area_of_the_cross_section_per_fOhm_m2": 0.231, "the_bulk's_per_fOhm_m2": 0.0495, "over_the_bulk's": 4.67, "over_the_bare_film's": 0.835, "quanta_with_the_chemical_potential_shifted_by_eV": {"-0.2": 4.83, "-0.1": 3.98, "+0.1": 2.86, "+0.2": 1.52}, "conductivity_over_the_bulk's_if_all_states_had_one_lifetime": 3.05}, "[100]": {"in_quanta_of_2e2_over_h_per_nm_of_width": 7.41, "per_area_of_the_cross_section_per_fOhm_m2": 0.484, "the_bulk's_per_fOhm_m2": 0.0495, "over_the_bulk's": 9.78, "over_the_bare_film's": 1.56, "quanta_with_the_chemical_potential_shifted_by_eV": {"-0.2": 8.45, "-0.1": 8.44, "+0.1": 5.52, "+0.2": 3.5}, "conductivity_over_the_bulk's_if_all_states_had_one_lifetime": 8.19}}, "density_of_states_at_the_chemical_potential_per_eV_and_atom_of_the_conductor": 0.506, "the_bulk's_density_of_states": 0.0529, "mean_of_the_two_faces'_work_functions_eV": 5.11, "adsorption_energy_eV_per_atom": -2.84}, "PBEsol+SOC": {"lengths_scaled_by": 0.9915, "ballistic_conductance_along": {"[010]": {"in_quanta_of_2e2_over_h_per_nm_of_width": 3.92, "per_area_of_the_cross_section_per_fOhm_m2": 0.26, "the_bulk's_per_fOhm_m2": 0.0419, "over_the_bulk's": 6.19, "quanta_with_the_chemical_potential_shifted_by_eV": {"-0.2": 4.97, "-0.1": 4.32, "+0.1": 3.23, "+0.2": 2.02}, "conductivity_over_the_bulk's_if_all_states_had_one_lifetime": 4.27}, "[100]": {"in_quanta_of_2e2_over_h_per_nm_of_width": 7.7, "per_area_of_the_cross_section_per_fOhm_m2": 0.511, "the_bulk's_per_fOhm_m2": 0.0419, "over_the_bulk's": 12.2, "quanta_with_the_chemical_potential_shifted_by_eV": {"-0.2": 8.52, "-0.1": 8.44, "+0.1": 5.73, "+0.2": 3.64}, "conductivity_over_the_bulk's_if_all_states_had_one_lifetime": 10.6}}, "density_of_states_at_the_chemical_potential_per_eV_and_atom_of_the_conductor": 0.5, "the_bulk's_density_of_states": 0.0473}}, "agreement_on_the_conductance_per_area": {"[010]": {"range_across_methods_as_percent_of_their_mean": 17, "it_is": "above the bulk's in every method"}, "[100]": {"range_across_methods_as_percent_of_their_mean": 11, "it_is": "above the bulk's in every method"}}, "inside_the_film": {"about": "In r²SCAN. The shares of the conductance along [010] weigh each state by its projections on the atoms' spheres, which favour d orbitals.", "layers": 8, "spacings_of_the_top_layers_in_the_bulk_and_here_A": [[0.968, 1.003], [1.978, 1.952], [0.968, 0.993]], "the_cover": {"atoms_per_nm2": 8.3, "height_over_the_conductor's_highest_atom_A": 1.87, "bonds_within_1.25_times_its_shortest_A": {"Nb": [2.55, 2.55]}, "percent_of_the_conductance": 1.3}, "percent_of_the_conductance_by_layer_from_the_top": [["Nb", 22.9], ["As", 2.0], ["Nb", 18.9], ["As", 2.4], ["Nb", 14.8], ["As", 2.9], ["Nb", 18.0], ["As", 16.7]]}, "structure_in_r²SCAN": {"repeat_A": [[3.4692, 0.0, 0.0], [0.0, 3.4692, 0.0]], "currents'_directions": {"[010]": [1.0, 0.0, 0.0], "[100]": [0.0, -1.0, 0.0]}, "atoms_A": [["As", -0.018, 1.835, 7.382], ["Nb", 1.716, 0.101, 8.385], ["As", -0.018, 0.101, 10.364], ["Nb", 1.716, 1.835, 11.355], ["As", 1.716, 0.101, 13.333], ["Nb", -0.018, 1.835, 14.326], ["As", 1.716, 1.835, 16.278], ["Nb", -0.018, 0.101, 17.281], ["Cl", 1.716, 0.101, 19.149]]}, "notes_on_the_results": {"doubts": ["Of the bare film. It has moments in r²SCAN, unlike the bulk in these runs. r²SCAN tends to overestimate a metal's moments, so they may be too large or spurious."]}, "run_times": ["r²SCAN relaxation of a bulk crystal, in VASP, 2 runs (4 atoms): 49 to 277 s each on 16 vCPUs (AMD EPYC).", "r²SCAN bands of a bulk crystal, in VASP (4 atoms): 8,225 s on 32 vCPUs (AMD EPYC).", "PBEsol relaxation of a bulk crystal, in VASP, 2 runs (4 atoms): 22 to 97 s each on 16 vCPUs (AMD EPYC, Intel Xeon).", "PBEsol bands of a bulk crystal, in VASP (4 atoms): 2,937 s on 32 vCPUs (AMD EPYC).", "RPBE relaxation of a bulk crystal, in VASP, 2 runs (4 atoms): 27 to 112 s each on 16 vCPUs (AMD EPYC, Intel Xeon).", "RPBE bands of a bulk crystal, in VASP (4 atoms): 5,113 s on 32 vCPUs (AMD EPYC).", "PBEsol bands with spin–orbit coupling of a bulk crystal, in VASP (4 atoms): 16,429 s on 32 vCPUs (AMD EPYC).", "PBEsol relaxation of a film, in VASP, 10 runs (8 to 9 atoms): 47 to 1,498 s each on 16 vCPUs (AMD EPYC, Intel Xeon).", "r²SCAN relaxation of a film, in VASP, 5 runs (8 to 9 atoms): 535 to 955 s each on 16 vCPUs (AMD EPYC, Intel Xeon).", "r²SCAN single point of a film, in VASP, 8 runs (8 to 9 atoms): 368 to 1,095 s each on 16 vCPUs (AMD EPYC, Intel Xeon).", "r²SCAN bands of a film, in VASP, 2 runs (8 to 9 atoms): 3,237 to 6,274 s each on 16 vCPUs (AMD EPYC).", "r²SCAN single point of a bulk crystal, in VASP (4 atoms): 92 s on 16 vCPUs (AMD EPYC).", "PBEsol bands of a film, in VASP, 2 runs (8 to 9 atoms): 941 to 2,108 s each on 16 vCPUs (AMD EPYC, Intel Xeon).", "PBEsol single point of a film, in VASP, 2 runs (8 atoms): 232 to 265 s each on 16 vCPUs (AMD EPYC, Intel Xeon).", "PBEsol single point of a bulk crystal, in VASP (4 atoms): 50 s on 16 vCPUs (AMD EPYC).", "RPBE bands of a film, in VASP, 2 runs (8 to 9 atoms): 2,038 to 2,520 s each on 16 vCPUs (AMD EPYC, Intel Xeon).", "RPBE single point of a film, in VASP, 2 runs (8 atoms): 423 to 1,498 s each on 16 vCPUs (AMD EPYC).", "RPBE single point of a bulk crystal, in VASP (4 atoms): 41 s on 16 vCPUs (AMD EPYC).", "r²SCAN relaxation of a molecule, in VASP, 2 runs (2 atoms): 20 to 36 s each on 16 vCPUs (Intel Xeon).", "r²SCAN single point of a molecule, in VASP (2 atoms): 18 s on 16 vCPUs (AMD EPYC).", "PBEsol relaxation of a molecule, in VASP, 2 runs (2 atoms): 10 to 11 s each on 16 vCPUs (Intel Xeon).", "PBEsol single point of a molecule, in VASP (2 atoms): 6 s on 16 vCPUs (Intel Xeon).", "RPBE relaxation of a molecule, in VASP, 2 runs (2 atoms): 8 to 14 s each on 16 vCPUs (AMD EPYC).", "RPBE single point of a molecule, in VASP (2 atoms): 9 s on 16 vCPUs (AMD EPYC).", "PBEsol bands with spin–orbit coupling of a film, in VASP (9 atoms): 6,418 s on 16 vCPUs (AMD EPYC)."]}